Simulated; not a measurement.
{"formula": "CuFeS2", "space_group": "I-42d", "property": "lattice thermal conductivity", "of": {"temperature_K": 600}, "method": {"name": "the phonons' Boltzmann equation with three-phonon, four-phonon and isotope scattering but none by spins, and wave-like tunnelling between branches, on forces from r²SCAN", "program": "The DFT code, phono3py 4.13 and FourPhonon 1.3, with our own scripts for the force constants", "known_error": "In our tests near 300 K, some in PBEsol, crystals that were too anharmonic for this method or had imaginary modes came out at 0.3 to 4 times the measured value."}, "notes": ["The forces are those of the antiferromagnetic state that was calculated, at 0 K. Heat that the spins carry is left out, and so is their scattering of phonons. That scattering would lower the lattice's part, above all where the spins are disordered. In our test at 300 K, MnF₂, MnO and MnTe, and NiO and Fe₂O₃ with a U, came out at 0.7 to 1.4 times their measured conductivities, but Cr₂O₃ at 3.4 times.", "Wavevectors q are in the reciprocal axes of the conventional cell.", "The remaining notes are on the crystal's structure and ground state.", "r²SCAN's large moments can open a gap in a chalcogenide or pnictide of Fe, Co or Ni that is really a metal, as FeSe is, though a real gap may also be over twice as wide.", "r²SCAN can choose the wrong magnetic order, or give one to a crystal that really has none."], "caution": "Some of these results are doubtful; see the notes after them.", "structure": {"cell": {"a": 5.262, "c": 10.398}, "sites": [["Cu", "4a", 0, 0, 0], ["Fe", "4b", 0, 0, 0.5], ["S", "8d", 0.2548, 0.25, 0.125]], "relaxed_in": "r²SCAN", "starting_structure": "a measured one from the Crystallography Open Database"}, "values": {"conductivity_W_per_m_K": null}, "measured": ["The measured thermal conductivity of the lattice is 10.5 W/(m K), at 300 K, by steady-state longitudinal heat flow, on a piece of natural mineral (Popov et al., Condensed Matter and Interphases, 2020).", "Defects scatter too, so a real sample's value tends to lie below a perfect crystal's."], "ground_state": {"method": "r²SCAN", "program": "dft", "energy_above_hull_meV_per_atom": 0, "magnetic_order": "antiferromagnetic"}, "notes_on_the_results": {"notes": ["The conductivity isn't settled, since in displacements as large as thermal motion's at 600 K the cubic forces are 33.2% of the harmonic ones, and we trust force constants of the lattice at rest only up to 30%. Its phonons' widths are on average 7.0% of their frequencies. The fitted force constants give no imaginary phonon.", "The solution itself came to 4.65 W/(m K), as a mean over directions. That and the figures below may be far off, and count as no values. In our tests, crystals that were too anharmonic mostly came out at 0.4 to 0.9 times their measured conductivities, but CuI at 4 times. The force constants were fitted to the forces in 140 randomly displaced supercells, with Born charges found by perturbation theory with PBEsol+U, on the crystal as relaxed in that, with a U of 3.5 eV on Fe.", "By direction, the solution came to 4.61 W/(m K) in the plane of a and b, and 4.73 along c.", "The heat capacity is 2.24 MJ/(m³ K). In displacements as large as classical thermal motion's, the cubic forces are 33% of the harmonic ones. The strongest bonds set that figure, which says little of a loosely held atom. Over all the modes, most of which carry little heat, the phonons' widths are on average 7.0% of their frequencies. Four-phonon collisions make 35% of the scattering of those that carry the heat.", "Half of the heat is carried by phonons below 37 cm⁻¹, and nine tenths below 67, in a spectrum that reaches 379 and whose widest gap runs from 195 to 260. Half is carried by free paths of over 88 nm, in modes that hold 0.45% of the heat capacity. Half is carried by phonons that are faster than 2.5 km/s, and half by those that live longer than 34 ps. These medians follow whichever modes still carry the heat, so more scattering can raise them.", "By frequency, in steps of 20 cm⁻¹ from zero, the shares of the heat are 14, 37, 33, 8, 1 and 2%, with 4% above 120. By branch, counted from the lowest at each wavevector, the first 6 carry 37, 31, 24, 0, 1 and 0%, and the other 18 together 6%.", "These are the 8 modes with the largest shares of the heat on this mesh of 1,210 wavevectors, each with its number of equivalent wavevectors, its frequency, speed and lifetime, and their joint share: branch 3 at q = (1/11, 0, 0), ×4, 29 cm⁻¹, 5.0 km/s, 76 ps, 7.1%; branch 3 at q = (1/11, 0, 1/5), ×8, 45 cm⁻¹, 5.0 km/s, 28 ps, 4.8%; branch 3 at q = (0, 0, 1/5), ×2, 32 cm⁻¹, 4.9 km/s, 73 ps, 3.9%; branch 1 at q = (1/11, 0, 1/5), ×8, 18 cm⁻¹, 2.0 km/s, 130 ps, 3.6%; branch 1 at q = (1/11, 0, 0), ×4, 16 cm⁻¹, 2.8 km/s, 120 ps, 3.3%; branch 2 at q = (1/11, 0, 0), ×4, 16 cm⁻¹, 2.8 km/s, 110 ps, 3.2%; branch 3 at q = (1/11, 1/11, 0), ×4, 43 cm⁻¹, 5.1 km/s, 36 ps, 3.1%; branch 2 at q = (1/11, 0, 1/5), ×8, 25 cm⁻¹, 2.8 km/s, 53 ps, 2.8%. The modes nearest Γ also stand for the longer waves that the mesh misses, so their shares, and those of the lowest frequencies, depend on the mesh. The four-phonon rates are sampled at random, so the lifetime and share of a mode that is scattered mostly that way can be far off.", "It would be 53% higher without four-phonon scattering, the same with one isotope of each element, and 1% higher by relaxation times. Tunnelling between modes gives 4% of it, or 0.19 W/(m K), which is left out of the shares of the heat above. Our own correction for the longest sound waves, which phono3py's mesh samples poorly, gives 16% of the conductivity. In grains of 100 nm, whose walls scatter every phonon, it is 2.48 W/(m K), or 53% as much. Of the heat in those grains, tunnelling aside, half is carried below 48 cm⁻¹ and nine tenths below 114, and the lowest three branches carry 86%. Tunnelling isn't calculated again for the mean values without four-phonon scattering, with one isotope of each element and in grains, but is held at 0.19 W/(m K).", "By the fitted force constants, the lowest optical mode at Γ is 84 cm⁻¹, moving the atoms mostly perpendicular to c, with 74% of its kinetic energy on Cu and 19% on S; and the lowest mode of the waves that double the cell, at q = (1/2, 1/2, 0), is 65 cm⁻¹, with 69% of its kinetic energy on Cu and 25% on S.", "At 600 K its phonons are strongly damped. Heat then also shifts their frequencies, which is left out, and can change the value by a third or more.", "A separate calculation of its harmonic spectrum, by frozen waves, found no imaginary mode at its own wavevectors."]}, "run_times": {"this_property": ["Drawing of randomly displaced supercells: 1 s on 4 vCPUs (Intel Xeon).", "r²SCAN single point, 144 runs (spin-polarised): from 12 s (24 atoms, 16 k-points) to 60 s (40 atoms, 24 k-points) on 16 vCPUs (AMD EPYC), summing to 54 min.", "PBEsol+U single point, 2 runs (8 atoms, spin-polarised): 15 s (75 k-points) and 35 s (256 k-points) on 4 vCPUs (Intel Xeon 6975P-C).", "PBEsol+U relaxation (8 atoms, 128 k-points, spin-polarised, 5 steps): 20 s on 4 vCPUs (AMD EPYC 9R45).", "PBEsol+U relaxation (8 atoms, 245 k-points, spin-polarised, 2 steps): 10 s on 16 vCPUs (AMD EPYC).", "PBEsol+U single point with band energies, 3 runs (8 atoms, 245 k-points, spin-polarised): from 15 s (bands at 30 k-points) to 44 s (bands at 249 k-points) on 4 vCPUs (AMD EPYC), summing to 80 s.", "PBEsol+U DFPT permittivity and Born charges with their ground state (8 atoms, 245 k-points, 384-point k-mesh for the field's response in a reduced basis, 2,240-point k-mesh for the sum of the electric susceptibility, spin-polarised): 5.5 min on 16 vCPUs (Intel Xeon).", "phono3py and FourPhonon, phonon Boltzmann transport with three-phonon scattering and randomly sampled four-phonon processes, after a fit of force constants to given forces (8 atoms, 1,210 three-phonon q-points): 2.9 min on 16 vCPUs (AMD EPYC).", "Together these used 17 vCPU-hours."]}}